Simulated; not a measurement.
{"formula": "CuMn2Br5", "space_group": "Cm", "property": "magnetic ground state among collinear orders", "method": {"name": "r²SCAN+U+rVV10 (U = 1.7 eV on Mn)", "program": "dft", "known_error": "On oxides and halides with a U in our tests, it told rightly whether a magnet has a net moment or is an antiferromagnet in 158 of 184, missed measured ordered moments by 0.3 μB on average, and gave an order to 10 of 11 that really have none. Its competing phases and elements may have used any of our builds. Put on one zero, their energies agreed within 0.13 meV per atom in nine of ten, but about one magnetic run in fifty ended in another state."}, "notes": ["The moments are spins alone, and a site's is that within a sphere whose radius is about 0.4 of its atom's shortest bond.", "r²SCAN binds monovalent Cu in halides too weakly against divalent Cu and the metal, by 0.3 to 0.5 eV for each Cu atom in our tests against measurement. So it makes the real CuCl, CuBr and CuI unstable, and halides with less Cu too stable.", "In our tests on five chlorides and bromides, the gap in r²SCAN with a U was up to 1.5 eV too narrow."], "caution": "Some of these results are doubtful; see the notes after them.", "structure": {"cell": {"a": 10.858, "b": 7.769, "c": 6.546, "beta": 114.7}, "sites": [["Cu", "2a", 0, 0, 0], ["Mn", "4b", 0.1792, 0.2176, 0.492], ["Br", "2a", 0.0498, 0, 0.6255], ["Br", "2a", 0.3575, 0, 0.5029], ["Br", "2a", 0.7345, 0, 0.7186], ["Br", "4b", 0.0322, 0.2855, 0.0932]], "relaxed_in": "r²SCAN+U+rVV10 (U = 1.7 eV on Mn)", "starting_structure": "a calculated one from the Alexandria database"}, "values": {"magnetic_order": "antiferromagnetic", "kind_of_order_is_decided_in_this_method": true, "net_moment_μB_per_formula_unit": 0.0, "site_moments_μB": {"Mn": [4.4, -4.4]}, "list_of_orders": [{"order": "the ground state's order (spins opposed in all of the Mn–Mn pairs at 3.45 Å, none at 5.43 Å and none at 6.53 Å)", "energy_meV_per_magnetic_atom": -17.0}, {"order": "spins opposed in all of the Mn–Mn pairs at 3.45 Å, all at 5.43 Å and none at 6.53 Å", "energy_meV_per_magnetic_atom": -16.6}, {"order": "spins opposed in all of the Mn–Mn pairs at 3.45 Å, all at 5.43 Å and all at 6.53 Å", "energy_meV_per_magnetic_atom": -16.5}, {"order": "spins opposed in all of the Mn–Mn pairs at 3.45 Å, none at 5.43 Å and all at 6.53 Å", "energy_meV_per_magnetic_atom": -16.3}, {"order": "parallel spins", "energy_meV_per_magnetic_atom": 0}]}, "ground_state": {"method": "r²SCAN+U+rVV10", "program": "dft", "energy_above_hull_meV_per_atom": 148}, "notes_on_the_results": {"notes": ["By their coarse meshes of k-points, the list's energies can be several meV off.", "The crystal's relaxation moved far from the starting structure.", "Spins are opposed in all of the Mn–Mn pairs at 3.38 Å and in all at 4.39 Å. The spins form alternating (010) layers, 3.9 Å apart.", "This is the lowest state found from 14 collinear starts. The list's distances and energies, per Mn, are from rougher runs with fewer k-points, on the structure relaxed from parallel spins. With the two compared states relaxed and with the full k-points, this state lies 18.7 meV per Mn below parallel spins. The list leaves out further states, from −9.3 up."]}}